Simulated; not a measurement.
{"formula": "AlCr3VS8", "space_group": "R3m", "property": "surface energy and band edges", "of": {"face": "(0 2 -2 1)", "terminations": ["Cr, with half a plane of S at 0.66 Å and V at 1.46 Å beneath it as cut", "half a plane of S, with Al at 0.36 Å and 2 Cr at 0.80 Å beneath it as cut"]}, "method": {"name": "r²SCAN on a slab, with HSE06 for the band edges that are marked so", "program": "dft"}, "notes": ["The cut isn't flat, but goes round some atoms.", "The cut breaks 7.5 Cr–S (2.45 to 2.47 Å), 1.3 Al–S (2.28 Å) and 1.3 V–S (2.58 Å) bonds per nm², for the two new faces together.", "The slab's two sides differ, so its energy and stress are their means, and any pair of numbers is in the order of the terminations.", "The slab is bare and stoichiometric. A learned potential (PET-OMat) chose its cut and starting positions, from which r²SCAN relaxed it, with its middle held.", "The remaining notes are on the crystal's structure and ground state.", "r²SCAN can choose the wrong magnetic order, or give one to a crystal that really has none."], "caution": "Some of these results are doubtful; see the notes after them.", "values": {"mean_surface_energy_J_per_m2": null, "ionisation_energy_eV": null, "electron_affinity_eV": null}, "structure": {"cell": {"a": 6.978, "c": 16.875}, "sites": [["Al", "3a", 0, 0, 0], ["Cr", "9b", 0.1568, 0.8432, 0.4587], ["V", "3a", 0, 0, 0.6041], ["S", "3a", 0, 0, 0.3776], ["S", "3a", 0, 0, 0.8659], ["S", "9b", 0.1547, 0.8453, 0.7087], ["S", "9b", 0.1701, 0.8299, 0.2054]], "relaxed_in": "r²SCAN", "starting_structure": "a calculated one, made by putting other elements into a structure from the Materials Project or the Crystallography Open Database and relaxing it with the learned potential PET-OMat", "slab": {"atoms": 156, "thickness_A": 17.8, "surface_cell": {"a": 11.98, "b": 13.94, "gamma": 72.7}}}, "ground_state": {"method": "r²SCAN", "program": "dft", "energy_above_hull_meV_per_atom": 6, "magnetic_order": "antiferromagnetic"}, "notes_on_the_results": {"notes": ["Those differ slightly, which adds to the error of any difference between the runs, and can by itself fail a check.", "The slab, or the cell that it's set against, may not have kept the crystal's state of spins and orbitals, since the slab has under a quarter of that cell's gap. So its figures are unreliable, and none is given as a value.", "The remaining notes are on the crystal's structure and ground state.", "In its magnetic order, a distortion strains the crystal by up to 0.5% and shifts atoms by up to 0.03 Å, which is averaged out in the structure that is given.", "Without a U, the gap in r²SCAN of a compound with moments on an open d shell can be several times too narrow."], "on_the_method": {"known_error": "None applies, since it gives no value."}}, "run_times": {"this_property": ["The learned potential PET-OMat, first guess at the structure, which DFT may not use (26 atoms): 10 s on 4 vCPUs (AMD EPYC).", "The learned potential PET-OMat, screening and relaxations of candidate slabs, 7 runs: from 9 s (at most 96 atoms) to 4.5 min (at most 200 atoms, 4 faces) on 16 vCPUs (AMD EPYC), summing to 17 min.", "r²SCAN single point, 16 runs (spin-polarised): from 38 s (78 atoms, 4 k-points, cell with vacuum) to 20 min (208 atoms, 6 k-points, cell with vacuum) on 16 vCPUs, summing to 89 min.", "r²SCAN single point, 2 runs (156 atoms, 20 k-points, spin-polarised, cell with vacuum): 13 to 36 min each on 32 vCPUs (Intel Xeon).", "r²SCAN relaxation in a fixed cell (78 atoms, 4 k-points, spin-polarised, cell with vacuum, 9 steps): 38 min on 16 vCPUs (AMD EPYC).", "r²SCAN relaxation in a fixed cell, 4 runs (4 k-points, spin-polarised, cell with vacuum): from 2.6 min (130 atoms, 6 steps) to 8.9 min (130 atoms, 7 steps) on 16 vCPUs (AMD EPYC), summing to 23 min.", "r²SCAN relaxation in a fixed cell, 2 runs (spin-polarised, cell with vacuum): 11 min (156 atoms, 12 k-points, 3 steps) and 17 min (208 atoms, 4 k-points, 7 steps) on 32 vCPUs (Intel Xeon).", "r²SCAN single point with band energies, 4 runs (spin-polarised): from 11 s (26 atoms, 18 k-points, bands at 1 k-point) to 18 min (208 atoms, 6 k-points, bands at 10 k-points, cell with vacuum) on 16 vCPUs (AMD EPYC), summing to 26 min.", "r²SCAN single point with band energies (156 atoms, 20 k-points, bands at 14 k-points, spin-polarised, cell with vacuum): 19 min on 32 vCPUs (Intel Xeon).", "HSE06 single point, 2 runs (spin-polarised): 69 s (26 atoms, 18 k-points) and 12 min (78 atoms, 4 k-points, cell with vacuum) on 16 vCPUs (AMD EPYC).", "HSE06 single point, 2 runs (spin-polarised, cell with vacuum): 12 min (130 atoms, 2 k-points) and 13 min (104 atoms, 4 k-points) on 32 vCPUs (Intel Xeon).", "Together these used 119 vCPU-hours.", "These runs were for 4 cuts of its faces together."]}}